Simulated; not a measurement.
{"formula": "K2LiVO4", "space_group": "C2/m", "property": "effective masses", "method": {"name": "r²SCAN without spin–orbit coupling or phonons, as the bare bands' conductivity masses, averaged over each edge's carriers at 300 K", "program": "The DFT code and BoltzTraP2 26.3.1"}, "notes": ["A carrier's mass is the harmonic mean over directions.", "The distance to the next band is the least at one k-point, among the states within 0.1 eV of the edge.", "A density-of-states mass gives the effective density of states at 300 K, and can lie under the conductivity mass where a band isn't parabolic.", "Coordinates of k are in the reciprocal axes of the conventional cell.", "The remaining notes are on the crystal's structure and ground state.", "In a chromate or an alkali metal's vanadate, the gap in r²SCAN can be too wide, as four were by 15 to 23% in our tests."], "caution": "Some of these results are doubtful; see the notes after them.", "structure": {"cell": {"a": 8.368, "b": 7.68, "c": 7.479, "beta": 90.34}, "sites": [["K", "4g", 0, 0.2154, 0], ["K", "4i", 0.299, 0, 0.3245], ["Li", "4h", 0, 0.1765, 0.5], ["V", "4i", 0.2875, 0, 0.7444], ["O", "4i", 0.0975, 0, 0.6567], ["O", "4i", 0.279, 0, 0.9728], ["O", "8j", 0.1123, 0.3193, 0.3282]], "relaxed_in": "r²SCAN", "starting_structure": "a measured one from the Crystallography Open Database"}, "values": {"electron_mass_mₑ": 11, "electron_masses_by_direction_mₑ": {"at 14° from a": 6.4, "along b": 14, "at 14° from the normal to the ab plane": 20}, "electron_density_of_states_mass_mₑ": 12, "effective_density_of_conduction_states_at_300_K_per_cm3": 1.1e+21, "conduction_bottom_at": "zone-boundary point k = (1, 0, 0)", "distance_to_the_next_conduction_band_eV": 0.0, "hole_mass_mₑ": 12, "hole_masses_by_direction_mₑ": {"at 19° from c": 6.3, "along b": 21, "at 19° from the normal to the bc plane": 24}, "hole_density_of_states_mass_mₑ": 10, "effective_density_of_valence_states_at_300_K_per_cm3": 8.2e+20, "valence_top_at": "Γ", "distance_to_the_next_valence_band_eV": 0.05}, "ground_state": {"method": "r²SCAN", "program": "dft", "energy_above_hull_meV_per_atom": 0, "magnetic_order": "none"}, "notes_on_the_results": {"on_the_method": {"known_error": "We have no test on bands as narrow as its electrons' and holes', whose masses depend strongly on the functional, and whose real carriers often hop as small polarons."}}, "run_times": {"this_property": ["r²SCAN single point with band energies, 4 runs (16 atoms, 36 k-points): from 11 s (bands at 67 k-points) to 17 s (bands at 320 k-points) on 16 vCPUs (AMD EPYC), summing to 57 s.", "r²SCAN single point with band energies (16 atoms, 36 k-points, bands at 37 k-points): 15 s on 4 vCPUs (AMD EPYC).", "BoltzTraP2, band interpolation and Boltzmann transport (16 atoms, 10 bands, 359 irreducible k-points): 8 s on 4 vCPUs (Intel Xeon).", "Together these used 17 vCPU-minutes."]}}